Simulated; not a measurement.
{"formula": "U3Rh3Sb4", "space_group": "I-43d", "property": "magnetic ground state among collinear orders", "method": {"name": "r²SCAN", "program": "dft", "known_error": "On compounds of Ce, Yb and the actinides in our tests, it told rightly whether a magnet has a net moment or is an antiferromagnet in 29 of 41, and gave moments to 30 of 43 that have no magnetic order. Its competing phases and elements may have used any of our builds. Put on one zero, their energies agreed within 0.13 meV per atom in nine of ten, but about one magnetic run in fifty ended in another state."}, "notes": ["The moments are spins alone, and a site's is that within a sphere whose radius is about 0.4 of its atom's shortest bond.", "The values with spin–orbit coupling rest on a further run, with no atom moved and the spins started along c. All the others leave it out. A small change in an actinide's spin doesn't show that the coupling matters little.", "A partly filled 5f shell has several states in r²SCAN, and a calculation can end in one that is up to 0.1 eV per atom above the lowest, with another gap and another ranking of the magnetic orders. In our tests, r²SCAN's volumes for metals with moments on uranium ran from 4% too small to 7% too large.", "The moments on uranium are the spins alone, without the orbital moment, which opposes the spin and is usually as large or larger. The real moments on uranium, and their order, may be quite different, and in many such metals they vanish.", "The fillings of the 5f orbitals in these states weren't compared, so some of the difference between them may not be a coupling of the spins.", "DFT can miss strong correlation in the 5f bands of uranium, so the real states at the Fermi level may be quite different.", "r²SCAN can give a metal moments that are too large, or that the real one lacks, and can choose the wrong order."], "caution": "Some of these results are doubtful; see the notes after them.", "structure": {"cell": {"a": 9.674}, "sites": [["U", "12a", 0.375, 0, 0.25], ["Rh", "12b", 0.875, 0, 0.25], ["Sb", "16c", 0.0817, 0.0817, 0.0817]], "relaxed_in": "r²SCAN", "starting_structure": "a calculated one from the Materials Project"}, "values": {"magnetic_order": "antiferromagnetic", "kind_of_order_is_decided_in_this_method": false, "net_moment_μB_per_formula_unit": 0.0, "site_moments_μB": {"U": [2.13, -2.13]}, "with_spin_orbit": {"sizes_of_spin_moments_μB": {"U": 1.87}}, "without_it_on_the_same_k_points": {"sizes_of_spin_moments_μB": {"U": 2.13}}, "list_of_orders_from_another_structure_or_filling": [{"order": "the ground state's order (spins opposed in half of the U–U pairs at 4.52 Å and all at 5.40 Å)", "energy_meV_per_magnetic_atom": -70}, {"order": "spins opposed in half of the U–U pairs at 4.52 Å and 2/3 at 5.40 Å", "energy_meV_per_magnetic_atom": -66}, {"order": "spins opposed in 2/3 of the U–U pairs at 4.52 Å and 1/3 at 5.40 Å", "energy_meV_per_magnetic_atom": -65}, {"order": "spins opposed in 2/3 of the U–U pairs at 4.52 Å and half at 5.40 Å", "energy_meV_per_magnetic_atom": -62}, {"order": "parallel spins", "energy_meV_per_magnetic_atom": 0}]}, "ground_state": {"method": "r²SCAN", "program": "dft", "energy_above_hull_meV_per_atom": 0}, "notes_on_the_results": {"notes": ["By their coarse meshes of k-points, the list's energies can be several meV off.", "The runs in the list of orders had another structure, spin state or filling of the orbitals than the ground state, so their energies don't measure the coupling of its spins.", "The magnetic order is undecided, since the lowest states are too close to rank with confidence. One of them has a net moment of 2.2 μB per formula unit, and the values are for another. Spins are opposed in half of the U–U pairs at 4.52 Å and in all at 5.41 Å. The spins form alternating (111) layers, 1.4 Å apart.", "This is the lowest state found from nine collinear starts. The list's distances and energies, per U, are from rougher runs with fewer k-points, on the structure to which parallel spins first relaxed. With the two compared states relaxed and with the full k-points, this state lies 39 meV per U below parallel spins. The list leaves out further states, from −57 up.", "Parallel spins gain 43 meV per U by a distortion that changes the crystal's symmetry, to which an opposed order led, and the comparison allows for that. Much of that gain may come from another filling of the f orbitals, and not from the atoms' moves.", "In its magnetic order, a distortion strains the crystal by up to 0.3% and shifts atoms by up to 0.02 Å, which is averaged out in the structure that is given."]}}